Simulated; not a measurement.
{"property": "hyperfine couplings of a paramagnetic defect, as ESR and ENDOR would see them", "host": "β-Si₃N₄", "formula": "Si3N4", "defect": "Cr on a site of Si", "symbol": "Cr_Si", "charge": 0, "spin_S": "1", "method": "Every coupling is calculated by DFT, and not measured, in the plane-wave PAW program VASP 6.6.1 (a patched build), with the tensors as in Szász, Hornos, Marsman and Gali (Phys. Rev. B 88, 075202). Each is under its method's name: the screened hybrid HSE06; DD-PBE0, an unscreened hybrid with a share of 1/ε∞ = 0.248 of exact exchange (with ε∞ from r²SCAN in our DFT code); the meta-GGA r²SCAN; or the GGA PBEsol. With less exact exchange a trapped carrier tends to spread further. The cell has 168 sites, on r²SCAN's lattice from our DFT code, with the Γ point alone, a cutoff of 400 eV and the PAW files Cr_pv, N and Si_GW. The starting structure and the spin came from an earlier search over sites, shapes and spins, in r²SCAN and HSE06 in our DFT code. HSE06 relaxed it at that spin, aiming at forces under 0.05 eV/Å. Each method was then made self-consistent at that one structure and spin, from HSE06's orbitals. The contact term includes VASP's perturbative term for the core's polarisation at Cr and N, which VASP finds with a GGA's potential in every method. It leaves out the frozen core's polarisation at Si. No zero-field splitting is given, since this method can't give one for spins on heavier atoms or on separate anions. The calculation is scalar-relativistic, with no spin–orbit coupling, and so has no g shift and no orbital term. It has no vibrations either. Nuclear spins, moments and abundances are from EasySpin's table, after Stone (IAEA INDC(NDS)-0658 and 0650).", "lab_check": "For transition-metal guests' own nuclei, the method missed its check against 28 measured couplings: HSE06's median error in a coupling's size was 39%, with 8 within 30%. DD-PBE0's was 39%, r²SCAN's 51% and PBEsol's 48%. Even the 16 d³ and d⁵ ions of V to Fe, which have little orbital moment, were all too small in size in HSE06, by 30 to 57%. The 5 d⁷ and d⁸ ions of Co, Ni and Cu, whose orbital term is left out, were all too large, by 15 to 216%. For nuclei other than transition-metal guests' own, the method passed its check against 73 measured couplings of 45 centres: HSE06's median error in a coupling's size was 7%, with 65 within 30%. DD-PBE0's was 7%, r²SCAN's 10% and PBEsol's 19%. HSE06's median error in 16 measured quadrupole couplings' sizes was 8%, and 58 of 71 centres had the point group of their source's model. Signs weren't checked, and many of the measured values were read from abstracts or from others' tables. Another 8 measured centres have no finished calculation.", "known_error": "In tests in HSE06 on a few centres, the largest coupling of the atom with the most spin changed by up to 7% in a cell twice as large (5 centres, in SiC, AlN, Si₃N₄ and HfO₂), by up to 3% with a higher cutoff and finer grids (9 centres), and by under 1% when relaxed further (10). In the first two of those tests, weaker couplings changed by up to 11% and 6%. All of those were at the Γ point. For five more centres in smaller cells of InGaZnO₄, In₂O₃ and ZnO, three of them at a mean-value point, the higher cutoff and finer grids changed none by over 4%. In narrower gaps the spin reaches further, and the errors are larger: for Se⁺ in Si, in PBEsol, 512 sites on a mesh changed the nearest Si's coupling by about 20%, and a weaker one by over a factor of two. Each PAW file was tested on a few small radicals or free ions, against all-electron X2C in PySCF in the same functional, with the coupling's operator by our own code. Each isotope below has VASP's error in a for the worst test with s-like spin, and for the worst with pure p or d spin, whose a comes from polarisation alone, where there was such a test. Those errors are percentages of the all-electron HSE06 value, and a positive one lies on the side away from zero. With p or d spin, much of r²SCAN's and PBEsol's difference from HSE06 in a is this error in the core's treatment, so b and the atoms' spins compare the functionals more fairly. The field gradients weren't tested in that way. Quadrupole couplings of B, Zn, Ga, Ge and In may be somewhat off. Searching 47 defects again, with three times the random moves, found a state that was over 0.1 eV lower at 5 of their 154 stable charges (3%), all in oxides.", "definitions": "Couplings are for H = S·A·I, with the state's whole spin S, and include the sign of the isotope's magnetic moment. The isotropic part a is the contact term. The axial part b is half of the dipolar principal value of largest size, so an axial tensor has a + 2b along its axis and a − b across it. At g = 2, 28.0 MHz splits a line by 1 mT. Vzz is the electric field gradient's principal value of largest size, and η is |Vxx − Vyy|/|Vzz|. In the methods other than HSE06, b and Vzz are from the principal values whose axes lie nearest to HSE06's. An atom's spin is the net spin, in electrons, of all the space that is nearer to it than to any other atom, so a vacancy's is shared among its neighbours. The parts by angular momentum are those within its PAW sphere, which misses much of a diffuse orbital and can take in some of a neighbour's. Places are in Å from the defect's middle. They and the axes are in the Cartesian frame of the primitive cell below. A small v is a vacancy.", "notes": ["For Cr in r²SCAN we replaced the core term by that atom's d spin times the ratio of the two in the other methods. ", "Spin lies in the d shell of Cr. Except in high-spin d⁵ and octahedral d³, the missing orbital term can change its couplings by up to a factor of three, or even their sign."], "structure_in_HSE06": {"in_words": "One Cr lies on a 4-fold site of Si, with 4 N at 1.79 to 1.84 Å.", "atoms_as_element_x_y_z_spin": ["Cr 0.00 0.00 0.00 1.92", "N 0.27 1.77 0.00 -0.03", "N 1.67 -0.76 0.00 0.01", "N -0.80 -0.58 1.55 0.02", "N -0.80 -0.58 -1.55 0.02"]}, "spin_on_all_atoms_by_element": {"HSE06": {"Cr": 1.92, "N": 0.03, "Si": 0.05}, "DD-PBE0": {"Cr": 1.91, "N": 0.04, "Si": 0.05}, "r²SCAN": {"Cr": 1.86, "N": 0.08, "Si": 0.06}, "PBEsol": {"Cr": 1.77, "N": 0.15, "Si": 0.08}}, "isotopes": {"⁵³Cr": {"I": "3/2", "γ/2π_MHz/T": -2.411, "Q_barn": -0.15, "natural_abundance_percent": 9.501, "tests_on_radicals": {"with pure d spin": {"all_electron_a_in_HSE06_MHz": 62.9, "VASP's_error_percent": {"HSE06": 1, "r²SCAN": 27, "PBEsol": 7}}}}, "²⁹Si": {"I": "1/2", "γ/2π_MHz/T": -8.465, "natural_abundance_percent": 4.6832, "tests_on_radicals": {"with s-like spin": {"all_electron_a_in_HSE06_MHz": -416, "VASP's_error_percent": {"HSE06": 1, "r²SCAN": -5, "PBEsol": 2}}, "with pure p spin": {"all_electron_a_in_HSE06_MHz": -145, "VASP's_error_percent": {"HSE06": 3, "r²SCAN": -15, "PBEsol": 8}}, "VASP's_error_in_b_in_HSE06_percent": -1}}, "¹⁴N": {"I": "1", "γ/2π_MHz/T": 3.078, "Q_barn": 0.02044, "natural_abundance_percent": 99.632, "tests_on_radicals": {"with s-like spin": {"all_electron_a_in_HSE06_MHz": 127, "VASP's_error_percent": {"HSE06": 2, "r²SCAN": 13, "PBEsol": 5}}, "with pure p spin": {"all_electron_a_in_HSE06_MHz": 26.2, "VASP's_error_percent": {"HSE06": 6, "r²SCAN": 67, "PBEsol": 22}}, "VASP's_error_in_b_in_HSE06_percent": 3}}}, "about_the_shells": "No symmetry was imposed on the runs. The approximate point group has those of the crystal's operations that keep the nearby atoms within 0.07 Å (0.2 Å in a flexible network, if its bonds match), and the main spins and their couplings within 15%, in HSE06 or on a mesh if one was run. Spins and tensors are averaged over it, since the supercell and its k-point often have less symmetry than the defect. Where they split like nuclei by more than that, the group found is too low. A shell is the nuclei of one element that lie about as far from the defect's middle and whose principal values match within about 5% of the largest, by symmetry or by chance. Its values are their mean, and its place, neighbours and axis are those of one of them. Only the defect's own atoms, those with the most spin and the most strongly coupled are given, and none that lies nearly as close to the defect's image in the next cell. The values are for one frozen structure, whose spin can be gathered on fewer atoms than ESR finds. A real centre that hops or tunnels between like distortions shows their average, and one on another of the host's sites may differ.", "approximate_point_group": "Cs", "shells": [{"nucleus": "⁵³Cr", "count": 1, "role": "the defect's own and the one with the most spin in HSE06", "place_Å": "0.00 0.00 0.00", "neighbours": "4 N at 1.79 to 1.84 Å", "spin_on_each_atom": {"HSE06": 1.916, "DD-PBE0": 1.912, "r²SCAN": 1.856, "PBEsol": 1.775}, "spin_in_its_sphere_in_HSE06": {"s": 0.018, "p": 0.01, "d": 1.896}, "isotropic_a_MHz": {"HSE06": 20.4, "DD-PBE0": 20.5, "r²SCAN": 15.7, "PBEsol": 20.3}, "core's_part_of_a_in_HSE06_MHz": 52.5, "axial_b_MHz": {"HSE06": 4.95, "DD-PBE0": 4.96, "r²SCAN": 4.66, "PBEsol": 5.39}, "principal_values_in_HSE06_MHz": [30.3, 18.8, 12.0], "axis_of_b_in_HSE06": "0.07 1.00 0.00", "quadrupole_coupling_eQVzz/h_MHz": {"HSE06": 6.95, "DD-PBE0": 6.98, "r²SCAN": 7.08, "PBEsol": 7.92}, "η_in_HSE06": 0.85}, {"nucleus": "²⁹Si", "count": 1, "place_Å": "-1.15 2.75 0.00", "from_the_nearest_atom_with_the_most_spin_Å": 2.98, "neighbours": "4 N at 1.73 to 1.74 Å", "spin_on_each_atom": {"HSE06": 0.005, "DD-PBE0": 0.005, "r²SCAN": 0.006, "PBEsol": 0.006}, "spin_in_its_sphere_in_HSE06": {"s": 0.002, "p": 0.004, "d": 0.001}, "isotropic_a_MHz": {"HSE06": -10.2, "DD-PBE0": -10.3, "r²SCAN": -12.1, "PBEsol": -12.8}, "axial_b_MHz": {"HSE06": -1.0, "DD-PBE0": -1.0, "r²SCAN": -1.01, "PBEsol": -0.99}, "principal_values_in_HSE06_MHz": [-12.2, -9.29, -9.16], "axis_of_b_in_HSE06": "-0.63 0.78 0.00"}, {"nucleus": "²⁹Si", "count": 2, "place_Å": "2.47 -1.20 1.47", "from_the_nearest_atom_with_the_most_spin_Å": 3.12, "neighbours": "4 N at 1.73 to 1.74 Å", "spin_on_each_atom": {"HSE06": 0.007, "DD-PBE0": 0.007, "r²SCAN": 0.008, "PBEsol": 0.009}, "spin_in_its_sphere_in_HSE06": {"s": 0.002, "p": 0.004, "d": 0.001}, "isotropic_a_MHz": {"HSE06": -8.68, "DD-PBE0": -8.73, "r²SCAN": -10.7, "PBEsol": -12.8}, "axial_b_MHz": {"HSE06": -1.01, "DD-PBE0": -1.01, "r²SCAN": -1.04, "PBEsol": -1.07}, "principal_values_in_HSE06_MHz": [-10.7, -7.78, -7.56], "axis_of_b_in_HSE06": "0.68 -0.40 0.62"}, {"nucleus": "²⁹Si", "count": 4, "place_Å": "0.05 -0.05 2.94", "from_the_nearest_atom_with_the_most_spin_Å": 2.94, "neighbours": "4 N at 1.71 to 1.74 Å", "spin_on_each_atom": {"HSE06": 0.007, "DD-PBE0": 0.007, "r²SCAN": 0.008, "PBEsol": 0.01}, "spin_in_its_sphere_in_HSE06": {"s": 0.002, "p": 0.004, "d": 0.002}, "isotropic_a_MHz": {"HSE06": -8.03, "DD-PBE0": -8.08, "r²SCAN": -9.75, "PBEsol": -11.2}, "axial_b_MHz": {"HSE06": -0.87, "DD-PBE0": -0.88, "r²SCAN": -0.89, "PBEsol": -0.91}, "principal_values_in_HSE06_MHz": [-9.78, -7.28, -7.03], "axis_of_b_in_HSE06": "0.25 0.21 0.94"}, {"nucleus": "²⁹Si", "count": 1, "place_Å": "1.89 2.38 0.00", "from_the_nearest_atom_with_the_most_spin_Å": 3.04, "neighbours": "4 N at 1.73 Å", "spin_on_each_atom": {"HSE06": 0.004, "DD-PBE0": 0.004, "r²SCAN": 0.005, "PBEsol": 0.005}, "spin_in_its_sphere_in_HSE06": {"s": 0.001, "p": 0.003, "d": 0.001}, "isotropic_a_MHz": {"HSE06": -5.59, "DD-PBE0": -5.6, "r²SCAN": -6.64, "PBEsol": -6.62}, "axial_b_MHz": {"HSE06": -0.85, "DD-PBE0": -0.85, "r²SCAN": -0.85, "PBEsol": -0.84}, "principal_values_in_HSE06_MHz": [-7.29, -4.81, -4.67], "axis_of_b_in_HSE06": "0.72 0.69 0.00"}, {"nucleus": "¹⁴N", "count": 1, "place_Å": "1.67 -0.76 0.00", "from_the_nearest_atom_with_the_most_spin_Å": 1.83, "neighbours": "2 Si at 1.73 Å and 1 Cr at 1.83 Å", "spin_on_each_atom": {"HSE06": 0.011, "DD-PBE0": 0.011, "r²SCAN": 0.021, "PBEsol": 0.033}, "spin_in_its_sphere_in_HSE06": {"s": -0.004, "p": -0.008}, "isotropic_a_MHz": {"HSE06": -5.79, "DD-PBE0": -5.73, "r²SCAN": -3.92, "PBEsol": -4.84}, "core's_part_of_a_in_HSE06_MHz": 0.08, "axial_b_MHz": {"HSE06": -0.57, "DD-PBE0": -0.56, "r²SCAN": -0.45, "PBEsol": -0.52}, "principal_values_in_HSE06_MHz": [-6.93, -5.67, -4.76], "axis_of_b_in_HSE06": "0.96 -0.29 0.00", "quadrupole_coupling_eQVzz/h_MHz": {"HSE06": -1.59, "DD-PBE0": -1.59, "r²SCAN": -1.49, "PBEsol": -1.29}, "η_in_HSE06": 0.14}, {"nucleus": "¹⁴N", "count": 1, "place_Å": "0.27 1.77 0.00", "from_the_nearest_atom_with_the_most_spin_Å": 1.79, "neighbours": "2 Si at 1.73 Å and 1 Cr at 1.79 Å", "spin_on_each_atom": {"HSE06": -0.033, "DD-PBE0": -0.032, "r²SCAN": -0.024, "PBEsol": -0.014}, "spin_in_its_sphere_in_HSE06": {"s": -0.005, "p": -0.037}, "isotropic_a_MHz": {"HSE06": -5.71, "DD-PBE0": -5.66, "r²SCAN": -4.76, "PBEsol": -4.22}, "core's_part_of_a_in_HSE06_MHz": 1.23, "axial_b_MHz": {"HSE06": 0.62, "DD-PBE0": 0.61, "r²SCAN": 0.56, "PBEsol": 0.53}, "principal_values_in_HSE06_MHz": [-6.45, -6.22, -4.47], "axis_of_b_in_HSE06": "0.95 -0.31 0.00", "quadrupole_coupling_eQVzz/h_MHz": {"HSE06": -1.14, "DD-PBE0": -1.15, "r²SCAN": -1.1, "PBEsol": -0.85}, "η_in_HSE06": 0.22}, {"nucleus": "¹⁴N", "count": 2, "place_Å": "-0.80 -0.58 1.55", "from_the_nearest_atom_with_the_most_spin_Å": 1.84, "neighbours": "2 Si at 1.71 to 1.72 Å and 1 Cr at 1.84 Å", "spin_on_each_atom": {"HSE06": 0.02, "DD-PBE0": 0.021, "r²SCAN": 0.032, "PBEsol": 0.047}, "spin_in_its_sphere_in_HSE06": {"s": -0.003, "p": -0.002}, "isotropic_a_MHz": {"HSE06": -4.42, "DD-PBE0": -4.38, "r²SCAN": -2.69, "PBEsol": -3.61}, "core's_part_of_a_in_HSE06_MHz": -0.14, "axial_b_MHz": {"HSE06": 1.02, "DD-PBE0": 1.02, "r²SCAN": 1.02, "PBEsol": 1.04}, "principal_values_in_HSE06_MHz": [-6.34, -4.54, -2.37], "quadrupole_coupling_eQVzz/h_MHz": {"HSE06": -1.71, "DD-PBE0": -1.71, "r²SCAN": -1.61, "PBEsol": -1.45}, "η_in_HSE06": 0.09}], "agreement_between_methods": {"about": "Each is against HSE06. The overlap is 1 − Σ|s − s′|/Σ(|s| + |s′|) over all atoms, and is 1 where their spins are the same. The counts and the mean are over the shells above that have a principal value of 5 MHz or more in HSE06, and the mean is of the changes' sizes, in the principal value whose axis lies nearest to that of HSE06's largest. DD-PBE0 has nearly HSE06's share of exact exchange in this host, so their agreement is little test.", "DD-PBE0": {"overlap_of_the_atoms'_spins": 1.0, "shells_with_the_same_sign_of_a": "8 of 8", "same_strongest_shell": true, "mean_change_in_the_largest_principal_value_percent": 1}, "r²SCAN": {"overlap_of_the_atoms'_spins": 0.97, "shells_with_the_same_sign_of_a": "8 of 8", "same_strongest_shell": true, "mean_change_in_the_largest_principal_value_percent": 20}, "PBEsol": {"overlap_of_the_atoms'_spins": 0.93, "shells_with_the_same_sign_of_a": "8 of 8", "same_strongest_shell": true, "mean_change_in_the_largest_principal_value_percent": 21}}, "host_crystal": {"space_group": "P6_3/m", "primitive_cell_Å": ["0.0000 0.0000 -2.9061", "3.8027 -6.5865 0.0000", "-7.6055 0.0000 0.0000"], "supercell_matrix": [[0, 2, 1], [0, 1, -1], [-4, -1, 0]], "nearest_image_Å": 13.2}, "run_times": ["a rough start in PBEsol or PBEsol+U, an HSE06 relaxation, and the couplings in HSE06 and then in the three other methods, in VASP (168 atoms): 4,603 s on 16 vCPUs (Intel Xeon)."]}